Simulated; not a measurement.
{"formula": "BaSr4InAl5", "space_group": "P-6m2", "property": "relaxed structure and formation energy", "method": {"name": "r²SCAN", "program": "dft", "known_error": "On alloys and other crystals with few anions or none in our tests, it missed measured formation enthalpies by 0.05 eV per atom and volumes by 1.5% on average. Its competing phases and elements may have used any of our builds. Put on one zero, their energies agreed within 0.13 meV per atom in nine of ten, but about one magnetic run in fifty ended in another state."}, "notes": ["A learned potential took the relaxation's first steps, and DFT finished it. No distortion of lower symmetry was looked for, except any that an order of spins or orbitals brings, so the crystal may be unstable against one.", "The hull is built from a list of measured and predicted phases of these elements, in the same method. Most of those were relaxed by a learned potential and then loosely by DFT, which in a few left the potential's cell as it was.", "The states at the Fermi level are averaged over about 0.1 eV.", "A label such as Sr1 counts that element's sites, in the structure's order.", "Our list of phases has no other structure of this formula, so none was compared."], "caution": "Some of these results are doubtful; see the notes after them.", "values": {"formation_energy_eV_per_atom": -0.33, "energy_above_hull_meV_per_atom": 17, "cohesive_energy_eV_per_atom": 3.02, "band_gap_eV": 0.0, "states_at_fermi_level_per_eV_per_atom": 0.59, "unenhanced_sommerfeld_coefficient_mJ_per_K2_per_mol_of_atoms": 1.4, "density_g_per_cm3": 3.69, "volume_Å3_per_atom": 30.18, "magnetic_order": "ferromagnetic", "kind_of_order_is_decided_in_this_method": false, "net_moment_μB_per_formula_unit": 0.34, "dimensions_of_bonding": 3, "is_polar": false, "nearest_neighbours_Å": {"Al–Al": 2.72, "Ba–In": 3.4, "Sr–Al": 3.41}, "neighbours": {"Ba": "3 In at 3.40 Å, 2 Al at 3.46 Å and 6 Sr at 4.06 Å", "Sr1": "9 Al (3 at 3.41 and 6 at 3.48 Å), 1 In at 3.67 Å and 4 Sr (1 at 3.69 and 3 at 3.70 Å)", "Sr2": "6 Al (3 at 3.62 and 3 at 3.69 Å), 4 Sr (3 at 3.70 and 1 at 4.42 Å), 3 Ba at 4.06 Å and 3 In at 4.06 Å", "In": "3 Ba at 3.40 Å and 8 Sr (2 at 3.67 and 6 at 4.06 Å)", "Al1": "3 Al at 2.72 Å, 6 Sr (3 at 3.41 and 3 at 3.62 Å) and 1 Ba at 3.46 Å", "Al2": "6 Al (2 at 2.72, 2 at 2.83 and 2 at 3.07 Å) and 6 Sr (4 at 3.48 and 2 at 3.69 Å) [icosahedron]"}, "lowest_mixture_of_other_formulas": [{"formula": "Sr5InAl5", "space_group": "P-6m2", "share_of_atoms": 0.5, "formation_energy_eV_per_atom": -0.343, "structure_is_from": "OQMD"}, {"formula": "Ba2Sr3InAl5", "space_group": "P-6m2", "share_of_atoms": 0.5, "formation_energy_eV_per_atom": -0.352, "structure_is_from": "OQMD"}], "energy_above_that_mixture_meV_per_atom": 17}, "structure": {"cell": {"a": 5.894, "c": 11.037}, "sites": [["Ba", "1a", 0, 0, 0], ["Sr", "2h", "1/3", "2/3", 0.3329], ["Sr", "2i", "2/3", "1/3", 0.2003], ["In", "1c", "1/3", "2/3", 0], ["Al", "2g", 0, 0, 0.3132], ["Al", "3k", 0.8266, 0.1734, 0.5]], "relaxed_in": "r²SCAN", "before_relaxation": {"source": "a calculated one from the Open Quantum Materials Database", "space_group": "P-6m2", "cell": {"a": 5.901, "c": 10.979}, "sites": [["Ba", "1a", 0, 0, 0], ["Sr", "2h", "1/3", "2/3", 0.3335], ["Sr", "2i", "2/3", "1/3", 0.2002], ["In", "1c", "1/3", "2/3", 0], ["Al", "2g", 0, 0, 0.3114], ["Al", "3k", 0.8259, 0.1741, 0.5]]}}, "notes_on_the_results": {"notes": ["The formation energy is relative to bcc Ba, fcc Sr (ferromagnetic in r²SCAN, unlike the real metal; the moments lower that metal by about 8 meV per Sr atom), tetragonal In and fcc Al.", "The magnetic order is undecided, since the lowest states are too close to rank with confidence. DFT often gives a metal weak moments that the real one lacks, so this one's may not be real."]}, "run_times": {"relaxation_and_ground_state": ["The learned potential PET-MAD, first guess at the structure, which DFT may not use (11 atoms): 13 s on 4 vCPUs (AMD EPYC).", "r²SCAN single point, 5 runs (11 atoms): from 13 s (32 k-points, spin-polarised) to 24 s (144 k-points, spin-polarised, light settings) on 4 vCPUs (AMD EPYC), summing to 87 s.", "r²SCAN single point, 7 runs (spin-polarised): from 11 s (22 atoms, 72 k-points, light settings) to 75 s (22 atoms, 243 k-points) on 16 vCPUs (AMD EPYC), summing to 4.3 min.", "r²SCAN relaxation, 5 runs: from 12 s (11 atoms, 405 k-points, 4 steps) to 39 s (11 atoms, 405 k-points, spin-polarised, 4 steps) on 16 vCPUs (AMD EPYC), summing to 2.3 min.", "r²SCAN single point with band energies (11 atoms, 486 k-points, bands at 84 k-points, spin-polarised): 32 s on 16 vCPUs (AMD EPYC).", "Together these used 2.0 vCPU-hours."]}}